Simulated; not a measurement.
{"formula": "BiPO4", "space_group": "P2_1/m", "property": "band gap's change with temperature", "method": {"name": "the non-adiabatic theory of Allen, Heine and Cardona, with r²SCAN's electrons and harmonic phonons from displaced atoms in a supercell", "program": "VASP 6.6.1, with our DFT code for the Born charges and the electronic permittivity; UPET 0.3.1 for the learned potentials; phonopy 4.13.0 to test the phonons; and our own scripts for the force constants, the longest polar waves and Fröhlich's estimate", "known_error": "In our tests on tetrahedral group IV, III–V and II–VI semiconductors, 12 slopes near 300 K were typically 12% off measurement, mostly too gentle, and 15 zero-point shifts 40% off (most against the values in Miglio et al., arXiv:2011.12765), mostly too large in size, but other crystals may err far more: in LiH the method missed nearly all of the gap's measured fall from 0 to 300 K."}, "notes": ["The phonons were calculated in one supercell, of 96 atoms and with one wave vector for its electrons, and interpolated to a mesh of 16×12×16, with a correction for longer polar waves.", "A broadening of the levels by 20 meV leaves the polar phonons' part of the slope unsure by about 20%, and usually too steep.", "With Bi, spin–orbit coupling can change an edge and its shift.", "Each shift, and each change of the cell, is from the static crystal, whose atoms are at rest. A band edge's shift is positive upward in energy. The edges' wave vectors are the ground state's, and a real or warm crystal may order its valleys otherwise. Excitons, spin–orbit coupling and the phonons' anharmonicity are left out.", "Fröhlich's binding, αħω, is what the field of the polar phonons alone would give a carrier at its band edge, and is only for comparison. Its mass is the square of the mean of √m over directions and over the edge's bands, a polar phonon's energy from the edge.", "A band edge's k is in the reciprocal vectors of the cell that is given.", "The remaining notes are on the crystal's structure and ground state.", "With spin–orbit coupling a gap in r²SCAN is usually too narrow, so it needn't be nearer the real one than the gap without."], "caution": "Some of these results are doubtful; see the notes after them.", "values": {"slope_at_300_K_meV_per_K": null, "zero_point_shift_meV": null, "shift_at_300_K_meV": null}, "structure": {"cell": {"a": 4.729, "b": 7.104, "c": 4.883, "beta": 96.69}, "sites": [["Bi", "2e", 0.1628, 0.25, 0.1396], ["P", "2e", 0.6934, 0.25, 0.6258], ["O", "2e", 0.3676, 0.25, 0.6048], ["O", "2e", 0.764, 0.25, 0.3238], ["O", "4f", 0.174, 0.5801, 0.2095]], "relaxed_in": "r²SCAN", "starting_structure": "a measured one from the Crystallography Open Database"}, "ground_state": {"method": "r²SCAN", "program": "our DFT code", "energy_above_hull_meV_per_atom": 0, "band_gap_eV": 4.54, "band_gap_with_spin_orbit_eV": 3.89, "magnetic_order": "none"}, "notes_on_the_results": {"notes": ["No value is given.", "In r²SCAN a phonon branch is imaginary or nearly so between the wave vectors that were calculated.", "Either the crystal is close to a distortion or the interpolation fails, and harmonic averages can't be trusted.", "Halving that mesh moves the shifts at 0 and 300 K by 35 and 138 meV, and the slope by 0.31 meV/K, which is too much to trust them.", "The run's numbers follow all the same, and may be far off.", "At a fixed lattice, zero-point motion moves the valence edge (at the zone-boundary point k = (0, 0.5, 0.5)) by +232 meV and the conduction edge (at the zone-boundary point k = (0, 0, 0.5)) by −201, and so the gap by −433.", "At 300 K these are +320, −305 and −625 meV.", "For comparison, the long-range field of polar phonons alone would bind a hole by 184 meV (α = 3.4, with ⟨√m⟩² = 0.95 electron masses), and an electron by 143 meV (α = 2.7, with ⟨√m⟩² = 0.57 electron masses).", "That is Fröhlich's αħω, with ε∞ = 3.8, ε₀ = 20.8 and a mean polar phonon of 53 meV.", "The phonons' mean energy is 55 meV.", "The atoms' root mean square displacements along one axis at 0 and 300 K are, in pm: O 6.2 and 11.0; P 4.1 and 8.2; Bi 3.2 and 9.0.", "The crystal distorts, or has imaginary modes at rest or under a slight strain, in the learned potential PET-OMAD, which relaxes the structure in place of DFT.", "The thermal expansion is left out, since in the learned potential PET-MAD, which relaxes the structure in place of DFT, some modes change so steeply with strain that the approximation fails by 300 K, as it does near a soft mode or in a very anharmonic crystal.", "Taken at face value it gives a mean linear coefficient of 7.2 × 10⁻⁶/K.", "Without the expansion there are no totals.", "At a fixed lattice, the gap changes by −1.013 meV/K near 300 K.", "None of these shifts is settled.", "Another valley lies close to the conduction edge, and may shift differently.", "Some phonons come out imaginary or next to zero from the interpolation, and the imaginary ones are left out.", "A second run, in a wider supercell, could outlast the 20 hours that a run is given here.", "In VASP's runs for the vibrations, the gap between the wave vectors of the ground state's edges is 4.53 eV before any shift.", "The remaining notes are on the crystal's structure and ground state.", "Without spin–orbit coupling, a wide gap in r²SCAN of an oxide of Bi is typically within about 10% of the measured edge of absorption."]}, "run_times": {"this_property": ["Our DFT code, r²SCAN single point (12 atoms, 60 k-points): 8 s on 4 vCPUs (AMD EPYC).", "Our DFT code, r²SCAN DFPT permittivity and Born charges with their ground state (12 atoms, 60 k-points, further k-points of its own for the field's response): 12 s on 16 vCPUs (AMD EPYC).", "The learned potential PET-OMAD, relaxation (12 atoms): 14 s on 4 vCPUs (AMD EPYC).", "The learned potential PET-MAD, relaxation, and quasi-harmonic phonons in supercells (12-atom unit cell): 3.7 min on 4 vCPUs (AMD EPYC).", "Our DFT code, r²SCAN single point with band energies, 4 runs (12 atoms, 60 k-points): from 5 s (bands at 5 k-points) to 10 s (bands at 20 k-points) on 4 vCPUs (AMD EPYC), summing to 30 s."]}}